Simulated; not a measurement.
{"formula": "Cu6Br5Cl", "space_group": "P3m1", "property": "effective masses", "method": {"name": "r²SCAN+rVV10 without spin–orbit coupling or phonons, as the bare bands' conductivity masses, averaged over each edge's carriers at 300 K", "program": "The DFT code and BoltzTraP2 26.3.1"}, "notes": ["A carrier's mass is the harmonic mean over directions.", "The distance to the next band is the least at one k-point, among the states within 0.1 eV of the edge.", "Coordinates of k are in the reciprocal axes of the conventional cell.", "The remaining notes are on the crystal's structure and ground state.", "r²SCAN binds monovalent Cu in halides too weakly against divalent Cu and the metal, by 0.3 to 0.5 eV for each Cu atom in our tests against measurement. So it makes the real CuCl, CuBr and CuI unstable, and halides with less Cu too stable.", "r²SCAN+rVV10 puts Cu's and Ag's filled d levels too high, so such a compound's gap is typically 1 to 2 eV too narrow, and can close."], "caution": "Some of these results are doubtful; see the notes after them.", "values": {"electron_mass_mₑ": 0.31, "electron_masses_by_direction_mₑ": {"in the ab plane": 0.34, "along c": 0.25}, "electron_density_of_states_mass_mₑ": 0.3, "effective_density_of_conduction_states_at_300_K_per_cm3": 4.1e+18, "conduction_bottom_at": "Γ", "distance_to_the_next_conduction_band_eV": 0.6, "hole_mass_mₑ": 4.3, "hole_masses_by_direction_mₑ": {"in the ab plane": 4.8, "along c": 3.5}, "hole_density_of_states_mass_mₑ": 10, "effective_density_of_valence_states_at_300_K_per_cm3": 8.1e+20, "valence_top_at": "near k = (0.07, 0.07, 0)", "distance_to_the_next_valence_band_eV": 0.02}, "structure": {"cell": {"a": 3.851, "c": 19.73}, "sites": [["Cu", "1a", 0, 0, 0], ["Cu", "1a", 0, 0, 0.3238], ["Cu", "1a", 0, 0, 0.6605], ["Cu", "1b", "1/3", "2/3", 0.594], ["Cu", "1b", "1/3", "2/3", 0.9336], ["Cu", "1c", "2/3", "1/3", 0.2529], ["Br", "1a", 0, 0, 0.5359], ["Br", "1a", 0, 0, 0.8754], ["Br", "1b", "1/3", "2/3", 0.0582], ["Br", "1b", "1/3", "2/3", 0.7187], ["Br", "1c", "2/3", "1/3", 0.3802], ["Cl", "1a", 0, 0, 0.2068]], "relaxed_in": "r²SCAN+rVV10", "starting_structure": "a calculated one, made by putting other elements into a structure from the Materials Project or the Crystallography Open Database and relaxing it with the learned potential PET-OMat"}, "ground_state": {"method": "r²SCAN+rVV10", "program": "dft", "energy_above_hull_meV_per_atom": 51, "magnetic_order": "none"}, "notes_on_the_results": {"notes": ["The gap of these bands, 1.35 eV, is well under HSE06's with spin–orbit coupling, 2.63, so a light band's mass is probably too light."], "on_the_method": {"known_error": "We have no test on bands as narrow as its holes', whose masses depend strongly on the functional, and whose real carriers often hop as small polarons."}}, "run_times": {"this_property": ["r²SCAN+rVV10 single point with band energies, 2 runs (12 atoms, 36 k-points): 18 s (bands at 1 k-point) and 41 s (bands at 38 k-points) on 4 vCPUs (Intel Xeon).", "r²SCAN+rVV10 single point with band energies, 4 runs (12 atoms, 36 k-points): from 9 s (bands at 75 k-points) to 52 s (bands at 320 k-points) on 16 vCPUs, summing to 2.1 min.", "BoltzTraP2, band interpolation and Boltzmann transport (12 atoms, 16 bands, 161 irreducible k-points): 10 s on 4 vCPUs (Intel Xeon).", "Together these used 38 vCPU-minutes."]}}